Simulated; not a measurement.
{"material": "ZrO2 with Lu on 3.12% of the cation sites and Ta on 3.12% of the cation sites, stress-free", "series": ["Fluorite oxides with 1 Lu on cation sites and 1 Ta on cation sites, in a cell of 32 formula units, stress-free: the host changes", "ZrO2 with 1 X on cation sites and 1 Ta on cation sites, in a cell of 32 formula units, stress-free: the element X changes", "ZrO2 with n Lu on cation sites and n Ta on cation sites, in a cell of 32 formula units, stress-free: the number n changes"], "method": "Plane-wave PAW DFT in our DFT code, with static nuclei, in a neutral periodic cell of 32 formula units, Zr30LuTaO64. Structures were searched with the learned potential PET-MAD, which also proposed the steps, and relaxed on r²SCAN+rVV10's forces at the k-point (¼, ¼, ¼). Values in r²SCAN, PBEsol and LDA are each relaxed again in that functional, on its own lattice, and HSE06's are single points on the r²SCAN+rVV10 structures. Energies, gaps and charges are taken on four k-points that include Γ, after a search for lower electronic states, which also tries spin in the main method, and in the others if the gap is narrow. A gap is between the last filled and the first empty level there, a defect's included. The smooth cutoff is centred at 570 eV, or 510 eV in HSE06. The cell's edges are free and its angles held, but for the monoclinic phase's own. The polar phase's long axis is a, its polar and spacer layers alternate along b, and its polar axis is c. Space groups are those of the pure oxides. Each phase was tested for a plateau by relaxing its atoms further, towards 0.001 eV/Å, and then its cell if they moved, and any fall of over 0.5 meV per formula unit was kept. The cations are in one fixed quasi-random arrangement. Coordinations are Hoppe's effective ones, with their weighted bond lengths. The search for the tetragonal phase leans against forms in which Hf and Zr lose their eighth bond, and of two searches for a sevenfold phase, one that keeps it whole is preferred to one that half collapses. Two cells' levels are lined up by the mean electrostatic potential at their O atoms. There is no vibrational, surface or interface energy.", "known_errors": ["The checks against measurements give mean differences, for r²SCAN+rVV10 unless another method is named. Our marks were set beforehand. A value's is in brackets, and changes between compositions or stresses have to be within 50% of their size, with 80% going the right way.", "The polar phase's lattice constants, against measured ones of HfO2 with Ce, Y or Zr and of ZrO2: 0.6% off on 16 values (mark 1%). This met our marks.", "The HSE06 gap, against a film of Hf0.5Zr0.5O2: 6% too high on 1 value (mark 10%). This met our marks.", "The tetragonal phase's energy over the monoclinic's at 0 K, against the heats of that change in hot HfO2 and ZrO2: 28% too high on 2 values (mark 30%); the change is 98% off. This missed our marks.", "Whether the dopants with which one lab found a high remanent polarisation (Y, La, Sr, Ba, Nd, Sm and Er) favour polar over monoclinic HfO2, at 6.25%, more than those with a low one (Al, Ga, In, Mg, Co and Ni): 42 of 42 pairs go the right way. This met our marks. The order within either group wasn't tested.", "Which way HfO2's phases move with more Y, Sr, Ba, Mg or Ce, against experiment: 5 of 6 go the right way. This met our marks. The wrong one is Mg's.", "Other dopants weren't checked, nor the effects of vacancies or strain.", "VASP's r²SCAN+rVV10 differs by 6% on 23 energies (of 36 meV per formula unit on average).", "In undoped crystals, on 33 energies (of 47 meV per formula unit on average), the differences from the RPA are 6% for r²SCAN+rVV10, 33% for r²SCAN, 13% for PBEsol, 35% for LDA and 50% for HSE06.", "A doped cell's stress-free phases are searched twice, the second time harder. So a lower form may remain.", "Another quasi-random arrangement of the dopants changed 84 energies between phases by 24% on average, and 28 meV per formula unit at most."], "energy_over_the_polar_phase_meV_per_formula_unit": {"monoclinic (P2₁/c)": {"r²SCAN+rVV10": -33.0, "r²SCAN": -48.9, "PBEsol": -51.4, "LDA": -38.6, "HSE06": -60.0, "methods_agree_on_the_sign": "yes"}, "antipolar orthorhombic (Pbca)": {"r²SCAN+rVV10": -14.4, "r²SCAN": -10.4, "PBEsol": -11.8, "LDA": -13.9, "HSE06": -7.8, "methods_agree_on_the_sign": "yes"}, "tetragonal (P4₂/nmc)": {"r²SCAN+rVV10": 26.5, "r²SCAN": 29.8, "PBEsol": 26.3, "LDA": 11.3, "HSE06": 31.0, "methods_agree_on_the_sign": "yes"}}, "lowest_of_these": {"r²SCAN+rVV10": "monoclinic", "r²SCAN": "monoclinic", "PBEsol": "monoclinic", "LDA": "monoclinic", "HSE06": "monoclinic"}, "r²SCAN+rVV10_over_the_polar_phase_in_two_other_quasi_random_arrangements_searched_once_meV_per_formula_unit": [{"monoclinic": -34.0, "antipolar": -14.6, "tetragonal": 22.3}, {"monoclinic": -34.1, "antipolar": -13.6, "tetragonal": 26.1}], "changes": {"from": "ZrO2, stress-free", "the monoclinic (P2₁/c) phase's energy over the polar phase's, in meV per formula unit": {"r²SCAN+rVV10": 1.2, "r²SCAN": 1.5, "PBEsol": 1.3, "LDA": 0.9, "HSE06": 2.7, "methods_agree_on_the_sign": "too close to tell"}, "the antipolar orthorhombic (Pbca) phase's energy over the polar phase's, in meV per formula unit": {"r²SCAN+rVV10": -0.6, "r²SCAN": -0.4, "PBEsol": -0.6, "LDA": -0.7, "HSE06": -0.4, "methods_agree_on_the_sign": "too close to tell"}, "the tetragonal (P4₂/nmc) phase's energy over the polar phase's, in meV per formula unit": {"r²SCAN+rVV10": -0.3, "r²SCAN": -0.6, "PBEsol": 0.3, "LDA": 1.2, "HSE06": -0.7, "methods_agree_on_the_sign": "too close to tell"}, "the polar phase's gap, in eV": {"r²SCAN+rVV10": -0.27, "r²SCAN": -0.26, "PBEsol": -0.24, "LDA": -0.28, "HSE06": -0.27, "methods_agree_on_the_sign": "yes"}, "the polar phase's last filled and first empty levels, in eV": {"HSE06": [0.02, -0.24]}}, "phases": {"polar orthorhombic (Pca2₁)": {"search": "PET-MAD relaxed 51 starts, of which 51 kept this phase, and r²SCAN+rVV10 refined 2.", "r²SCAN+rVV10": {"a_b_c_A": [5.27, 5.06, 5.083], "volume_per_cation_site_A3": 33.89, "by_element": {"Lu": {"coordination": 6.8, "bond_A": 2.23, "bader_charge_e": 2.22}, "Zr": {"coordination": 6.7, "bond_A": 2.146, "bader_charge_e": 2.69}, "Ta": {"coordination": 6.6, "bond_A": 2.045, "bader_charge_e": 3.04}, "O": {"coordination": 3.4, "bond_A": 2.142, "bader_charge_e": -1.34}}, "mean_anion_shifts_from_fluorite_A": {"tetragonal_along_a": 0.358, "polar_along_c": 0.287, "antipolar_along_c": 0.281}, "rms_shift_from_the_pure_phase_A": 0.04}, "r²SCAN": {"a_b_c_A": [5.286, 5.072, 5.098]}, "PBEsol": {"a_b_c_A": [5.257, 5.051, 5.072]}, "LDA": {"a_b_c_A": [5.213, 5.016, 5.031]}, "gap_eV": {"r²SCAN+rVV10": 4.13, "r²SCAN": 4.14, "PBEsol": 3.63, "LDA": 3.62, "HSE06": 5.25}}, "monoclinic (P2₁/c)": {"search": "PET-MAD relaxed 51 starts, of which 51 kept this phase, and r²SCAN+rVV10 refined 2.", "r²SCAN+rVV10": {"a_b_c_A": [5.286, 5.127, 5.231], "angles_deg": [90.0, 90.0, 99.1], "volume_per_cation_site_A3": 34.99, "by_element": {"Lu": {"coordination": 6.8, "bond_A": 2.223, "bader_charge_e": 2.21}, "Zr": {"coordination": 6.7, "bond_A": 2.142, "bader_charge_e": 2.68}, "Ta": {"coordination": 6.6, "bond_A": 2.046, "bader_charge_e": 3.03}, "O": {"coordination": 3.4, "bond_A": 2.141, "bader_charge_e": -1.34}}}, "r²SCAN": {"a_b_c_A": [5.329, 5.153, 5.224], "angles_deg": [90.0, 90.0, 99.4]}, "PBEsol": {"a_b_c_A": [5.295, 5.128, 5.21], "angles_deg": [90.0, 90.0, 99.6]}, "LDA": {"a_b_c_A": [5.238, 5.084, 5.181], "angles_deg": [90.0, 90.0, 99.5]}, "gap_eV": {"r²SCAN+rVV10": 4.04, "r²SCAN": 4.02, "PBEsol": 3.49, "LDA": 3.51, "HSE06": 5.13}, "last_filled_and_first_empty_levels'_shifts_from_the_polar_phase_eV": {"HSE06": [-0.01, -0.13]}}, "antipolar orthorhombic (Pbca)": {"search": "PET-MAD relaxed 51 starts, of which 51 kept this phase, and r²SCAN+rVV10 refined 2.", "r²SCAN+rVV10": {"a_b_c_A": [5.259, 5.032, 5.084], "volume_per_cation_site_A3": 33.63, "by_element": {"Lu": {"coordination": 6.9, "bond_A": 2.234, "bader_charge_e": 2.22}, "Zr": {"coordination": 6.8, "bond_A": 2.149, "bader_charge_e": 2.69}, "Ta": {"coordination": 6.7, "bond_A": 2.051, "bader_charge_e": 3.04}, "O": {"coordination": 3.4, "bond_A": 2.145, "bader_charge_e": -1.34}}}, "r²SCAN": {"a_b_c_A": [5.268, 5.045, 5.098]}, "PBEsol": {"a_b_c_A": [5.247, 5.022, 5.072]}, "LDA": {"a_b_c_A": [5.21, 4.986, 5.031]}, "gap_eV": {"r²SCAN+rVV10": 4.12, "r²SCAN": 4.12, "PBEsol": 3.62, "LDA": 3.62, "HSE06": 5.26}, "last_filled_and_first_empty_levels'_shifts_from_the_polar_phase_eV": {"HSE06": [-0.13, -0.13]}}, "tetragonal (P4₂/nmc)": {"search": "PET-MAD relaxed 51 starts, of which 51 kept this phase, and r²SCAN+rVV10 refined 7.", "r²SCAN+rVV10": {"a_b_c_A": [5.203, 5.085, 5.081], "volume_per_cation_site_A3": 33.61, "by_element": {"Lu": {"coordination": 7.5, "bond_A": 2.266, "bader_charge_e": 2.23}, "Zr": {"coordination": 6.7, "bond_A": 2.155, "bader_charge_e": 2.7}, "Ta": {"coordination": 4.4, "bond_A": 1.94, "bader_charge_e": 3.0}, "O": {"coordination": 3.3, "bond_A": 2.15, "bader_charge_e": -1.35}}, "rms_shift_from_the_pure_phase_A": 0.07, "share_of_Hf_and_Zr_with_eight_bonds_of_those_that_vacancies_allow": 1}, "r²SCAN": {"a_b_c_A": [5.229, 5.095, 5.093]}, "PBEsol": {"a_b_c_A": [5.181, 5.073, 5.069]}, "LDA": {"a_b_c_A": [5.111, 5.036, 5.031]}, "gap_eV": {"r²SCAN+rVV10": 4.26, "r²SCAN": 4.31, "PBEsol": 3.79, "LDA": 3.68, "HSE06": 5.55}, "last_filled_and_first_empty_levels'_shifts_from_the_polar_phase_eV": {"HSE06": [-0.17, 0.13]}}, "non-polar orthorhombic (Pbcn)": {"search": "PET-MAD relaxed 51 starts, of which 51 kept this phase, and r²SCAN+rVV10 refined 2.", "not_found": "In r²SCAN+rVV10 it relaxed to a structure nearer to the tetragonal phase. It ended 0.07 Å rms from the pure tetragonal phase, with 0 atoms over 0.7 Å from its sites, and 3% of the way to the monoclinic phase. That end lies at +26.6 meV per formula unit from the polar phase."}}, "r²SCAN+rVV10_structure_of_the_polar_phase": {"cell_A": [[10.541, 0.0, 0.0], [0.0, 10.121, 0.0], [0.0, 0.0, 10.166]], "fractional_positions": {"Lu": "0.0140 0.0085 0.0005", "Zr": "0.0161 0.0084 0.4999; 0.9841 0.2410 0.2502; 0.9861 0.2400 0.7504; 0.0150 0.5082 0.0002; 0.0148 0.5088 0.5001; 0.9835 0.7436 0.2514; 0.9836 0.7420 0.7513; 0.2338 0.0096 0.2497; 0.2345 0.0079 0.7496; 0.2634 0.2399 0.9968; 0.2655 0.2413 0.4999; 0.2348 0.5082 0.7507; 0.2665 0.7432 0.9982; 0.2650 0.7417 0.5008; 0.5149 0.0089 0.0007; 0.5156 0.0070 0.4999; 0.4863 0.2420 0.2520; 0.4849 0.2404 0.7501; 0.5156 0.5080 0.9996; 0.5159 0.5067 0.5007; 0.4842 0.7419 0.2485; 0.4857 0.7409 0.7493; 0.7351 0.0100 0.2490; 0.7352 0.0088 0.7509; 0.7656 0.2413 0.0005; 0.7665 0.2415 0.5013; 0.7342 0.5101 0.2499; 0.7351 0.5077 0.7497; 0.7669 0.7414 0.9980; 0.7647 0.7418 0.5006", "Ta": "0.2331 0.5096 0.2493", "O": "0.1355 0.1505 0.1290; 0.1164 0.1445 0.3763; 0.1343 0.1429 0.6238; 0.1226 0.1496 0.8719; 0.0708 0.4161 0.1881; 0.1880 0.4126 0.4214; 0.0685 0.4082 0.6771; 0.1840 0.4113 0.9322; 0.1408 0.6392 0.1294; 0.1172 0.6412 0.3731; 0.1350 0.6427 0.6251; 0.1157 0.6428 0.8768; 0.0700 0.9078 0.1884; 0.1857 0.9105 0.4328; 0.0664 0.9094 0.6799; 0.1878 0.9068 0.9256; 0.3830 0.1127 0.1261; 0.3661 0.1058 0.3761; 0.3844 0.1063 0.6251; 0.3677 0.1041 0.8756; 0.3136 0.3523 0.1870; 0.4353 0.3379 0.4331; 0.3163 0.3400 0.6804; 0.4321 0.3400 0.9315; 0.3801 0.6011 0.1287; 0.3595 0.6013 0.3710; 0.3847 0.6053 0.6239; 0.3671 0.6060 0.8752; 0.3188 0.8420 0.1782; 0.4344 0.8365 0.4303; 0.3178 0.8390 0.6799; 0.4368 0.8377 0.9320; 0.6326 0.1455 0.1260; 0.6161 0.1441 0.3757; 0.6346 0.1433 0.6257; 0.6147 0.1440 0.8762; 0.5662 0.4094 0.1806; 0.6845 0.4094 0.4303; 0.5666 0.4089 0.6803; 0.6824 0.4093 0.9306; 0.6323 0.6444 0.1256; 0.6132 0.6430 0.3758; 0.6343 0.6429 0.6254; 0.6171 0.6436 0.8751; 0.5658 0.9113 0.1821; 0.6841 0.9101 0.4308; 0.5661 0.9096 0.6801; 0.6833 0.9114 0.9319; 0.8790 0.1103 0.1296; 0.8668 0.1065 0.3767; 0.8851 0.1054 0.6256; 0.8625 0.1111 0.8729; 0.8196 0.3454 0.1799; 0.9357 0.3399 0.4317; 0.8177 0.3403 0.6805; 0.9364 0.3392 0.9330; 0.8855 0.6082 0.1254; 0.8649 0.6060 0.3760; 0.8845 0.6057 0.6252; 0.8663 0.5999 0.8754; 0.8166 0.8412 0.1802; 0.9344 0.8384 0.4318; 0.8152 0.8397 0.6798; 0.9297 0.8324 0.9262"}}, "run_times": ["one phase's search with PET-MAD, and its r²SCAN+rVV10 relaxations in our DFT code, 20 runs (96 atoms): 96 to 748 s each on 8 vCPUs (AMD EPYC, Intel Xeon).", "tighter r²SCAN+rVV10 relaxations of the phases in our DFT code, 12 runs (96 atoms): 45 to 210 s each on 8 vCPUs (AMD EPYC, Intel Xeon).", "r²SCAN+rVV10 single points in our DFT code, with a search for lower electronic states and Bader charges (96 atoms): 2,568 s on 8 vCPUs (Intel Xeon).", "the phases, bands and saddle relaxed again in r²SCAN, in our DFT code, with steps from PET-MAD (96 atoms): 2,008 s on 8 vCPUs (Intel Xeon).", "tighter r²SCAN relaxations of the phases in our DFT code (96 atoms): 294 s on 8 vCPUs (AMD EPYC).", "r²SCAN single points in our DFT code, with a search for lower electronic states (96 atoms): 782 s on 8 vCPUs (Intel Xeon).", "the phases, bands and saddle relaxed again in PBEsol, in our DFT code, with steps from PET-MAD (96 atoms): 1,850 s on 8 vCPUs (Intel Xeon).", "tighter PBEsol relaxations of the phases in our DFT code (96 atoms): 206 s on 8 vCPUs (AMD EPYC).", "PBEsol single points in our DFT code, with a search for lower electronic states (96 atoms): 137 s on 8 vCPUs (AMD EPYC).", "the phases, bands and saddle relaxed again in LDA, in our DFT code, with steps from PET-MAD (96 atoms): 5,280 s on 8 vCPUs (Intel Xeon).", "tighter LDA relaxations of the phases in our DFT code (96 atoms): 103 s on 8 vCPUs (AMD EPYC).", "LDA single points in our DFT code, with a search for lower electronic states (96 atoms): 236 s on 8 vCPUs (AMD EPYC).", "HSE06 single points in our DFT code, with a search for lower electronic states, 2 runs (96 atoms): 64 to 91 s each on one H100.", "r²SCAN+rVV10 single points in our DFT code, with a search for lower electronic states, 2 runs (96 atoms): 133 to 147 s each on 16 vCPUs (Intel Xeon 6975P-C).", "r²SCAN+rVV10 single points in our DFT code, with a search for lower electronic states (96 atoms): 241 s on 8 vCPUs (Intel Xeon)."]}